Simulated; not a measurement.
{"formula": "V6Mn5Co", "space_group": "Immm", "property": "plasma frequency and Fermi velocity", "method": {"name": "r²SCAN", "program": "The DFT code and BoltzTraP2 26.3.1", "known_error": "In our tests on 28 metals, its plasma frequencies missed the measured ones by 13% in the median and were mostly too high, most of all in the magnets Fe and FeSn, at 1.7 and 2.6 times the measured."}, "notes": ["BoltzTraP2 interpolated the bands from 4232 irreducible k-points. The sums over the Fermi surface are at 300 K, without spin–orbit coupling. The plasma frequency is Drude's, unscreened. All electrons are taken to have one mean free path λ, which isn't calculated. Correlations that make electrons heavier are left out.", "These are the figures of the magnetic order that is given, and can change much with that order.", "The remaining notes are on the crystal's structure and ground state.", "r²SCAN puts the magnetic metals Cr, Fe and Co too low in energy beside many of their compounds, so one that has been made can seem unstable, most of all where that element is among its competing phases.", "r²SCAN can give a metal moments that are too large, or that the real one lacks, and can choose the wrong order.", "r²SCAN's large moments on V made several metals' volumes over 5% too large in our tests."], "caution": "The crystal's structure or ground state is in some doubt; see the notes after the results.", "values": {"plasma_frequency_eV": 3.4, "rms_fermi_velocity_1e5_m_per_s": 3.31, "resistivity_times_mean_free_path_1e-16_ohm_m2": 15.7, "lowest_plasma_frequency_eV": 3.27, "highest_plasma_frequency_eV": 3.59, "resistivity_times_mean_free_path_along_best_axis_1e-16_ohm_m2": 14.2, "resistivity_times_mean_free_path_along_worst_axis_1e-16_ohm_m2": 17.7, "spin_polarisation_of_current_percent": -6}, "structure": {"cell": {"a": 4.158, "b": 5.905, "c": 12.482}, "sites": [["V", "4g", 0, 0.2514, 0], ["V", "8l", 0, 0.2491, 0.3344], ["Mn", "2b", 0, 0.5, 0.5], ["Mn", "4i", 0, 0, 0.1673], ["Mn", "4j", 0.5, 0, 0.3355], ["Co", "2c", 0.5, 0.5, 0]], "relaxed_in": "r²SCAN", "starting_structure": "a calculated one from the Alexandria database"}, "ground_state": {"method": "r²SCAN", "program": "dft", "energy_above_hull_meV_per_atom": 43, "magnetic_order": "ferrimagnetic", "kind_of_order_is_decided_in_this_method": false}, "notes_on_the_results": {"notes": ["The plasma frequency is 3.59 eV along b, 3.34 along a and 3.27 along c, with a root mean square of 3.40.", "The resistivity times λ is 14.2 × 10⁻¹⁶ Ω m² along b, 15.6 along a and 17.7 along c, with a harmonic mean of 15.7.", "The mean plasma frequency is 2.34 eV for the majority spin and 2.47 eV for the minority spin, which add in squares. In these sums the two spins have 0.30 and 0.22 states per eV and atom, with root-mean-square velocities of 3.00 and 3.69 × 10⁵ m/s. With one relaxation time, the current's spin polarisation is 6%, in favour of the minority spin.", "The remaining notes are on the crystal's structure and ground state.", "The magnetic order is undecided, since the lowest states are too close to rank with confidence."]}, "run_times": {"this_property": ["r²SCAN single point with band energies, 21 runs (12 atoms, 560 k-points, spin-polarised): from 29 s (bands at 93 k-points) to 57 s (bands at 408 k-points) on 16 vCPUs, summing to 14 min.", "BoltzTraP2, band interpolation and Boltzmann transport, 4 runs (12 atoms, 17 bands): from 6 s (93 irreducible k-points) to 17 s (1,634 irreducible k-points) on 4 vCPUs (Intel Xeon), summing to 37 s.", "BoltzTraP2, band interpolation and Boltzmann transport (12 atoms, 17 bands, 4,232 irreducible k-points): 59 s on 32 vCPUs (AMD EPYC).", "Together these used 4.4 vCPU-hours."]}}